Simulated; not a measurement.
{"layers_of": "CH", "formula": "CH", "series": "Only the coverage changes.", "face": "Cu(111)", "about": "Part of a network of reactions for the thermal atomic layer deposition of Cu on itself. The slab was cut from the crystal at rev-vdW-DF2's lattice (a = 3.608 Å), and is 6.2 Å thick, with its lowest 50% of atoms held. In rev-vdW-DF2's tests of this slab with Cl, CO and an adatom, a finer k-mesh than the energies' moved an energy of adsorption by up to 0.02 eV (1.4%), a wider cell (where the site was the same) by 0.03 eV (2.2%), and more held layers by 0.04 eV (3.0%), where the percentages are of those energies' mean size.", "method": "Plane-wave PAW DFT in our DFT code. rev-vdW-DF2 made the structures and vibrations, from starts that learned potentials proposed, and r²SCAN+rVV10, optB88-vdW and RPBE are single points on those structures. optB88-vdW is close kin to rev-vdW-DF2, so their agreement shows little. RPBE has no dispersion, so it binds large fragments too weakly, to the slab and to each other. A star marks what is adsorbed. Energies are electronic, with no zero-point energy unless they say so. PET-MAD ran with D3 dispersion. The slab is Cu64, with its lowest 32 atoms held, in a cell of 0.90 nm² by 22.5 Å, with a dipole correction. Its k-mesh is 2×2 shifted for structures and 4×4 shifted for energies, which are extrapolated from a Gaussian smearing of 0.2 eV. Each energy had a search for lower electronic states. rev-vdW-DF2's also tested for a magnet, and the other methods have spin only where it found one. Each layer is the lowest that was found with every copy whole and touching the slab, and with no atom of the slab over about 1.8 Å from its site. It has to repeat with the cell, so an order that doesn't fit is missed. Copies may not come within bonding distance, of about 1.25 single bonds, except by metal, Si or B atoms, or as bare P. Nothing here tests a layer against breaking up, or against a compound of the film.", "known_errors": ["Against 9 binding energies of H, O and small molecules on Ru, Rh and Ir, derived from measurements, the mean absolute error was 0.33 eV (29% of the mean size) in rev-vdW-DF2, 0.49 (43%) in r²SCAN+rVV10, 0.33 (29%) in optB88-vdW and 0.29 (25%) in RPBE. In rev-vdW-DF2, all of them were too strong. RPBE's error is mostly that of NH₃ and two alkanes, which it binds too weakly or not at all. In rev-vdW-DF2, 7 differences between them of over 0.2 eV (0.61 on average) were 25% off, and 100% had the right sign. So rev-vdW-DF2 missed our pass mark (0.2 eV and 25%, with differences under 50% off and 85% right in sign). Trends between faces are barely tested. No measured case had a halogen, a precursor or a large ligand, or was on Mo or a compound.", "Against the 7 densest layers seen in vacuum on Ru and Rh, the mean absolute error was 0.10 of a layer (17% of the mean size) in rev-vdW-DF2, 0.14 (23%) in r²SCAN+rVV10, 0.10 (17%) in optB88-vdW and 0.08 (14%) in RPBE. Ours end where one more molecule binds by under 30 kT, partly at assumed temperatures, and Cl's and Br's were 56% and 31% too dense in rev-vdW-DF2, though slow sticking may limit the measured ones. Against 2 measured falls of binding with coverage on Ru, the mean absolute error was 0.18 eV (41% of the mean size) in rev-vdW-DF2, 0.15 (34%) in r²SCAN+rVV10, 0.18 (40%) in optB88-vdW and 0.07 (16%) in RPBE. So rev-vdW-DF2 met our pass mark (20% in the layers, and 0.2 eV and 50% in the falls). No measured case was of a large ligand, or on Mo or a compound.", "For 42 random fragments and faces, a search twice as long from another seed differed by 0.010 eV a copy on average over 216 counts (4% of their mean change with coverage), and 0.24 at worst, where no atom of the slab had moved by over 0.8 Å. Where one had, it was 0.037 eV a copy on average over 69 counts (11% of their mean change with coverage), and 0.23 at worst.", "In 54 random cases with no spin in the narrower cells, VASP's r²SCAN+rVV10 gave the changes in a copy's mean energy with coverage within 0.011 eV of this program's on average (2.4% of their mean size), and 0.05 eV at worst."], "search": "At each count the learned potential PET-MAD began 80 to 96 relaxations, of ordered and random arrangements and of changes to the lowest. Another learned potential also ranked the lowest, with short anneals. DFT relaxed up to 4 of each count, and a lower one may exist.", "reaction": "CH4(g) → CH* + 1.5 H2(g)", "how_to_read": "A further copy's energy is the mean for those added since the row before. Structures have z from the clean slab's highest atom. Distances between copies leave out H. Only the last listed copy vibrates, with everything else still, and it needn't be a typical one.", "clean_face_in_rev-vdW-DF2": {"sides_Å": [[10.2, 0.0], [-5.1, 8.84]], "repeats_of_its_smallest_cell": 16, "work_function_eV": 5.02, "highest_atoms_Å": "Cu -0.03 1.49 -2.06; Cu -1.30 3.70 -2.06; Cu -2.58 5.91 -2.06; Cu -3.85 8.12 -2.06; Cu 2.52 1.49 -2.06; Cu 1.25 3.70 -2.06; Cu -0.03 5.91 -2.06; Cu -1.30 8.12 -2.06; Cu 5.08 1.49 -2.06; Cu 3.80 3.70 -2.06; Cu 2.52 5.91 -2.06; Cu 1.25 8.12 -2.06; Cu 7.63 1.49 -2.06; Cu 6.35 3.70 -2.06; Cu 5.07 5.91 -2.06; Cu 3.80 8.12 -2.06; Cu 1.24 0.75 0.00; Cu -0.03 2.96 0.00; Cu -1.31 5.17 0.00; Cu -2.58 7.38 0.00; Cu 3.80 0.75 0.00; Cu 2.52 2.96 0.00; Cu 1.24 5.17 0.00; Cu -0.03 7.38 0.00; Cu 6.35 0.75 0.00; Cu 5.07 2.96 0.00; Cu 3.80 5.17 0.00; Cu 2.52 7.38 0.00; Cu 8.90 0.75 0.00; Cu 7.62 2.96 0.00; Cu 6.35 5.17 0.00; Cu 5.07 7.38 0.00"}, "layers": [{"copies": 1, "per_nm²": 1.1, "each_further_copy_eV": {"rev-vdW-DF2": 2.43, "r²SCAN+rVV10": 2.43, "optB88-vdW": 2.45, "RPBE": 2.8, "range": "0.37 eV, 15% of their mean size (0.02 eV without RPBE)", "signs": "agree"}, "in_rev-vdW-DF2": {"copies_by_their_bonds": {"C to 3 Cu": 1}, "bonds_to_the_slab_Å": {"C–Cu": "1.90 to 1.91"}, "mean_bader_charge_e": -0.53, "work_function_eV": 4.96, "largest_move_of_a_slab_atom_Å": 0.11, "the_last_copy's_wavenumbers_cm-1": "372 404 532 585 596 3010", "structure_Å": "C -1.28 6.63 1.22; H -1.29 6.64 2.32"}}, {"copies": 4, "per_nm²": 4.4, "each_further_copy_eV": {"rev-vdW-DF2": 2.33, "r²SCAN+rVV10": 2.32, "optB88-vdW": 2.36, "RPBE": 2.72, "range": "0.40 eV, 16% of their mean size (0.04 eV without RPBE)", "signs": "agree"}, "mean_of_all_copies_eV": {"rev-vdW-DF2": 2.36, "r²SCAN+rVV10": 2.35, "optB88-vdW": 2.39, "RPBE": 2.74}, "in_rev-vdW-DF2": {"copies_by_their_bonds": {"C to 3 Cu": 4}, "bonds_to_the_slab_Å": {"C–Cu": "1.90"}, "to_the_nearest_other_copy_Å": "5.10", "mean_bader_charge_e": -0.53, "work_function_eV": 4.76, "largest_move_of_a_slab_atom_Å": 0.08, "the_last_copy's_wavenumbers_cm-1": "400 410 553 595 609 3019", "structure_Å": "C -1.30 6.64 1.21; H -1.29 6.64 2.30; C 6.36 2.22 1.21; H 6.37 2.22 2.30; C 3.81 6.64 1.21; H 3.81 6.64 2.30; C 1.26 2.22 1.21; H 1.26 2.22 2.30"}}, {"copies": 6, "per_nm²": 6.7, "mean_of_all_copies_eV": {"rev-vdW-DF2": 2.42, "r²SCAN+rVV10": 2.44, "optB88-vdW": 2.44, "RPBE": 2.83}, "in_rev-vdW-DF2": {"copies_by_their_bonds": {"C to 4 Cu": 5, "C to 5 Cu": 1}, "bonds_to_the_slab_Å": {"C–Cu": "1.89 to 2.29"}, "to_the_nearest_other_copy_Å": "3.03 to 3.52", "mean_bader_charge_e": -0.64, "work_function_eV": 4.35, "largest_move_of_a_slab_atom_Å": 1.31, "the_last_copy_is_bonded": "C to 4 Cu", "the_last_copy's_wavenumbers_cm-1": "428 459 515 684 726 2941", "structure_Å": "C -3.74 6.95 1.19; H -3.81 6.60 2.24; C -2.35 4.24 1.22; H -2.58 4.49 2.27; C 0.24 1.57 1.42; H 0.27 1.53 2.53; C 3.02 3.35 0.64; H 3.00 3.30 1.75; C -0.50 8.58 1.02; H -0.45 8.70 2.12; C 2.10 6.21 1.04; H 2.22 6.21 2.14"}}, {"copies": 8, "per_nm²": 8.9, "mean_of_all_copies_eV": {"rev-vdW-DF2": 2.52, "r²SCAN+rVV10": 2.55, "optB88-vdW": 2.53, "RPBE": 2.92}, "in_rev-vdW-DF2": {"copies_by_their_bonds": {"C to 4 Cu": 7, "C to 5 Cu": 1}, "bonds_to_the_slab_Å": {"C–Cu": "1.89 to 2.26"}, "to_the_nearest_other_copy_Å": "2.69 to 3.01", "mean_bader_charge_e": -0.6, "work_function_eV": 4.13, "largest_move_of_a_slab_atom_Å": 1.56, "the_last_copy_is_bonded": "C to 4 Cu", "the_last_copy's_wavenumbers_cm-1": "392 429 516 667 719 2963", "structure_Å": "C 7.71 4.25 1.30; H 7.72 4.67 2.33; C 0.41 1.71 1.34; H 0.42 1.86 2.44; C -0.94 8.17 1.23; H -1.12 8.12 2.31; C 1.82 6.37 1.02; H 1.79 6.35 2.12; C 2.72 3.80 0.89; H 2.68 3.70 1.99; C 7.80 0.97 1.27; H 8.08 0.70 2.30; C 4.82 1.94 1.40; H 4.40 1.98 2.42; C 6.36 6.94 1.24; H 6.37 6.68 2.31"}}, {"copies": 9, "per_nm²": 10.0, "mean_of_all_copies_eV": {"rev-vdW-DF2": 2.59, "r²SCAN+rVV10": 2.64, "optB88-vdW": 2.6, "RPBE": 2.99}, "in_rev-vdW-DF2": {"copies_by_their_bonds": {"C to 4 Cu": 7, "C to 3 Cu": 2}, "bonds_to_the_slab_Å": {"C–Cu": "1.88 to 2.18"}, "to_the_nearest_other_copy_Å": "2.42 to 3.11", "mean_bader_charge_e": -0.55, "work_function_eV": 4.09, "largest_move_of_a_slab_atom_Å": 1.58, "the_last_copy_is_bonded": "C to 4 Cu", "the_last_copy's_wavenumbers_cm-1": "436 462 517 742 838 2995", "structure_Å": "C -1.44 8.11 1.29; H -1.04 8.12 2.32; C -1.37 3.90 1.37; H -0.91 4.16 2.33; C 2.56 4.37 1.20; H 2.55 4.41 2.30; C 5.48 5.56 1.13; H 5.09 5.57 2.17; C 1.27 6.62 1.19; H 1.33 6.65 2.29; C 1.12 2.05 1.33; H 1.05 2.48 2.34; C 7.99 0.18 1.30; H 7.69 -0.15 2.31; C 6.09 2.37 1.39; H 5.64 2.14 2.37; C -4.45 7.90 1.68; H -4.72 7.59 2.70"}}], "denser_layers": "With 10 copies DFT's relaxations left no such layer: two copies came within bonding distance (1 start). So the last row is where the search ended, and a real layer may saturate before or after it.", "lower_structures": ["In rev-vdW-DF2, with 8 in the cell, a start in which one of the slab's atoms left its site ended 0.15 eV a cell lower, so that layer is at best metastable."], "whether_the_methods_agree_on_further_copies": {"margin_eV": 0.05, "on_each_member's_sign": {"agree": 2, "disagree": 0}, "on_each_pair's_order": {"agree": 1, "disagree": 0}}, "doubts": ["Some of these results are doubtful; see the notes after them."], "notes_on_the_results": {"doubts": ["With 6, 8, 9 in the cell, atoms of the slab move by up to 1.6 Å, which the listed structures don't show. So those energies include a lifting of atoms or a rebuilding of the face, which wasn't searched for itself. They can lie several eV a cell above the lowest, so no further copy's energy is listed between such a row and the next."]}, "run_times": ["a search for a fragment's layers with the learned potential PET-MAD (88 atoms): 2,438 s on 16 vCPUs (Intel Xeon).", "anneals by molecular dynamics, and relaxations with a learned potential, and not DFT, 6 runs (66 to 84 atoms): 98 to 173 s each on one shared H100.", "relaxations with a learned potential, and not DFT, 6 runs (66 to 84 atoms): 1 to 3 s each on one shared H100.", "rev-vdW-DF2 relaxation of a slab in our DFT code, 22 runs (64 to 84 atoms): 33 to 427 s each on 16 vCPUs (AMD EPYC, Intel Xeon).", "rev-vdW-DF2 single point on a slab in our DFT code, with a search for lower electronic states, 7 runs (64 to 82 atoms): 61 to 394 s each on 16 vCPUs (AMD EPYC, Intel Xeon).", "r²SCAN+rVV10 single point on a slab in our DFT code, with a search for lower electronic states, 6 runs (64 to 82 atoms): 153 to 323 s each on 16 vCPUs (AMD EPYC, Intel Xeon).", "optB88-vdW single point on a slab in our DFT code, with a search for lower electronic states, 6 runs (64 to 82 atoms): 51 to 130 s each on 16 vCPUs (AMD EPYC, Intel Xeon).", "RPBE single point on a slab in our DFT code, with a search for lower electronic states, 6 runs (64 to 82 atoms): 37 to 103 s each on 16 vCPUs (AMD EPYC, Intel Xeon).", "rev-vdW-DF2 force constants of an adsorbate by finite differences in our DFT code, 5 runs (66 to 82 atoms): 152 to 616 s each on 16 vCPUs (AMD EPYC, Intel Xeon)."]}